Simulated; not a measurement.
{"subject": "A step of wet etching: the Si–O bond of Si(C(CH₃)₃)(OH)₂–OSiH₃, attacked in water by water, with 3 further water molecules", "context": "The cluster is a free molecule that stands for one site of a low-k film or a silane's monolayer, with no lattice to hold it. The etchant is met in rinses and every aqueous bath. Clusters and etchants are crossed systematically, so this needn't be a workable etch, and one step's rate isn't a film's etch rate.", "cluster_smiles": "CC(C)(C)[Si:1](O)(O)[O:2][SiH3]", "etchant_smiles": "[OH2:3]", "numbered_atoms": "1 is the centre, 2 leaves it, and 3 or an atom like it attacks. Protons on N, O, S and halogens are free to move, so the names are of the starting forms.", "total_charge": 0, "method": {"search": "A learned potential (OrbMol-v2), with a correction for the solvent that we fitted to DFT, searched at random for the complexes, intermediates and saddles, with protons passing directly or by way of the other molecules. It kept only paths on which the named etchant breaks the named bond, though a water may bind the centre too, and which leave the cluster's other bonds whole. So an attack by another of the molecules, on another bond or on a capping group may be faster. Most of that search ran on a quicker network that we taught to copy the potential, which then refined the lowest. All structures are closed shells, so no path by way of radicals, or of the solid's own electrons and holes, was searched.", "structures_and_vibrations": "B3LYP-D4 in PySCF, in a C-PCM continuum of water with SMD's radii (but at least 2 Å for metals), then converged the lowest candidates, followed each saddle downhill to both its ends by relaxations in short steps, and gave the vibrations, by differences of its forces. Its basis is def2-SVP on H to F, and def2-TZVP on heavier atoms without the main groups' f functions, with diffuse functions on N, chalcogens and halogens. Every structure, vibration and energy here is from DFT or beyond. ", "energies": "Final energies are single points by PySCF, in the def2-TZVPD basis with density fitting, in SMD's continuum of water at 25 °C, with SMD18's radii for Br and I and at least 2 Å for each metal. Elements past Kr have def2's scalar-relativistic core potentials, and there is no other relativity, no spin–orbit coupling and no counterpoise correction. The second continuum is C-PCM, with 1.2 times the van der Waals radii (1.32 Å for H, and at least 2.4 Å for metals) and no surface tensions. The values in a vacuum are on the same structures. There most ions with two or more negative charges don't bind their last electrons, which only the basis holds in. CCSD(T) is a composite estimate of its basis limit in a vacuum, with ωB97M-V's solvation energy added: Hartree–Fock in quadruple zeta, MP2's correlation extrapolated from triple and quadruple zeta (both by PySCF), and Psi4's DLPNO-CCSD(T) less its local MP2 in triple zeta, with its normal cut-offs, but for a tight one on pairs and looser ones on triples. The bases are jun-cc-pV(n+d)Z for H, B to F and Al to Cl, cc-pwCVnZ for the d block, and aug-cc-pwCVnZ less its highest diffuse shell for the heavier p block, with core potentials from Cu on. The d block's outer cores and the heavier p block's d shells are correlated, and other cores are frozen. On 14 small reactions of ours, the local approximation was 0.014 eV (0.6% of their mean size) from canonical CCSD(T) on average, and at most 0.04 eV (3%), and bound every complex a little too weakly.", "charges_and_bond_orders": "Charges, Wiberg's bond orders (both in intrinsic atomic orbitals) and frontier levels are ωB97M-V's in SMD. Atoms are numbered by their lines in that point's own structure, and angles are in degrees.", "free_energies": "A free energy adds to each method's energy the zero-point and thermal terms of a rigid rotor and harmonic oscillator, with Grimme's free-rotor entropy for soft modes, at 1 mol/L. Each state is the lowest arrangement that was found for it, with no symmetry number or entropy of conformers, so values are for one bond. Changes of conformer and of hydrogen bonds, the moves of protons away from an intermediate's centre or within the reactants' and products' complexes, and a metal's uptake of water are all taken to be fast.", "barriers_and_rates": "The barrier is the largest rise in free energy along the path, from the separate reactants, their complex, or any intermediate that is reached before that rise's top. B3LYP-D4, with estimated thermal terms, judges which minima off the path are so reached. But where such a minimum seemed deep enough to raise the barrier, and its way in lay within about 30 kJ/mol of that top, ωB97M-V at 25 °C settles it for all methods. Every method's barrier is along the path that is lowest by ωB97M-V, which needn't be its own lowest. Rates are Eyring's, with no tunnelling or recrossing. The continuum is that of pure water at 25 °C at every temperature, which is a rough stand-in for a hot or concentrated bath, and its own entropy is counted in the energy. Bringing molecules together costs a gas's entropy here, so a barrier from the separate reactants probably grows too fast with temperature, by roughly 15 kJ/mol in 100 K, and these rates give no reliable activation energy."}, "known_errors": "These calculations missed their check against measurements, in every method. On 31 measured rates of molecules in water, ωB97M-V's barriers are 13 kJ/mol (17%) off on average, which is over a hundredfold in rate. It orders 49 of 53 clearly different pairs of molecules' rates rightly, but its differences are about as far off as the measured ones are large. Against 19 etch rates of Si, Ge and their compounds, each taken as one site's barrier, it's 27 kJ/mol (30%) off, and orders only 16 of 21 clear pairs rightly, so it doesn't predict selectivities. Its 22 activation energies are 30 kJ/mol (51%) too low on average. No molecule tested an oxidation, fluoride's attack on Si, or any bond of Si or Ge but Si–O, and nothing tested HfO₂, ZrO₂, a low-k film or any III–V compound but AlN. For Si–O bonds, ωB97M-V's barriers are 13 kJ/mol (19%) too high on average for four methylsiloxanes with H₃O⁺ and OH⁻, but 30 (30%) too low against six etch rates of silica. In our own tests, three new searches in place of the one, with an earlier and less thorough way of following them up, moved 102 barriers by 4 kJ/mol (6%) on average, 13 of them by over 10, and by at most 26. Converging and vibrating the structures again in a triple-zeta basis on every atom moved 21 smaller cases' barriers by 1.2 kJ/mol (1.4%) on average, and by at most 4. The forces leave out the grid's response. Adding it, on a finer grid, moved 34 structures' free energies by 0.3 kJ/mol on average (0.4% of a typical barrier), and by at most 3.", "separate_reactants": {"about": "The zero of every level is the cluster alone at 1 mol/L, and the etchant together with its waters at 13.8 mol/L, which is pure water's 55.3 shared among such clusters, each in the continuum.", "cluster": {"centre": "Si5", "centre's_charge": 1.82, "centre's_neighbours": [{"atoms": "Si5–O8", "group": "O(Si), which leaves", "length_ang": 1.633, "bond_order": 0.73, "charge": -1.01, "hydrogen_bonds_accepted": 0}, {"atoms": "Si5–C2", "group": "C(C)(C)(C)", "length_ang": 1.872, "bond_order": 0.73, "charge": -0.37, "angle_from_the_leaving_atom": 112}, {"atoms": "Si5–O6", "group": "OH", "length_ang": 1.651, "bond_order": 0.75, "charge": -0.91, "hydrogen_bonds_accepted": 0, "angle_from_the_leaving_atom": 103}, {"atoms": "Si5–O7", "group": "OH", "length_ang": 1.649, "bond_order": 0.76, "charge": -0.91, "hydrogen_bonds_accepted": 0, "angle_from_the_leaving_atom": 111}], "highest_filled_eV": -9.953, "lowest_empty_eV": 0.786}, "etchant_with_its_waters": {"molecules": "4 H₂O", "highest_filled_eV": -11.552}}, "mechanism": "associative: the centre takes a new group, and the bond breaks afterwards", "lowest_path_found": [{"point": "the reactants' complex", "molecules": "Si₂C₄H₁₄O₃ + 4 H₂O", "free_energy_at_25_C_kJ_per_mol": {"ωB97M-V": 10.5, "PBE0-D3(BJ)": 6.6, "r²SCAN-D4": 4.9, "LC-ωPBE-D3(BJ)": 11.1, "ωB97M-V in C-PCM": 10.7}, "energy_without_thermal_terms_by_ωB97M-V_kJ_per_mol": -40.8, "centre": "Si5", "centre's_charge": 1.79, "centre's_neighbours": [{"atoms": "Si5–O8", "group": "O(Si), which leaves", "length_ang": 1.636, "bond_order": 0.73, "charge": -1.0, "hydrogen_bonds_accepted": 0}, {"atoms": "Si5–C2", "group": "C(C)(C)(C)", "length_ang": 1.873, "bond_order": 0.74, "charge": -0.36, "angle_from_the_leaving_atom": 111}, {"atoms": "Si5–O6", "group": "OH", "length_ang": 1.652, "bond_order": 0.75, "charge": -0.9, "hydrogen_bonds_accepted": 1, "angle_from_the_leaving_atom": 110}, {"atoms": "Si5–O7", "group": "OH", "length_ang": 1.651, "bond_order": 0.75, "charge": -0.9, "hydrogen_bonds_accepted": 1, "angle_from_the_leaving_atom": 103}]}, {"point": "saddle 1", "what": "Between the two ends of its descents, Si5–O10 forms, H31 moves from O10 to O11 and H34 moves from O11 to O13.", "unstable_mode_per_cm": "711i", "that_mode_mostly_changes": ["O13–H34", "O11–H34"], "free_energy_at_25_C_kJ_per_mol": {"ωB97M-V": 115.2, "PBE0-D3(BJ)": 109.2, "r²SCAN-D4": 97.1, "LC-ωPBE-D3(BJ)": 115.1, "ωB97M-V in C-PCM": 121.4}, "energy_without_thermal_terms_by_ωB97M-V_kJ_per_mol": 54.7, "note": "By ωB97M-V, with the thermal terms, it lies under a neighbouring minimum, and so is no barrier from that side.", "centre": "Si5", "centre's_charge": 1.73, "centre's_neighbours": [{"atoms": "Si5–O8", "group": "O(Si), which leaves", "length_ang": 1.766, "bond_order": 0.55, "charge": -1.04, "hydrogen_bonds_accepted": 0}, {"atoms": "Si5–C2", "group": "C(C)(C)(C)", "length_ang": 1.928, "bond_order": 0.71, "charge": -0.34, "angle_from_the_leaving_atom": 98}, {"atoms": "Si5–O6", "group": "OH", "length_ang": 1.724, "bond_order": 0.65, "charge": -0.87, "hydrogen_bonds_accepted": 1, "angle_from_the_leaving_atom": 88}, {"atoms": "Si5–O7", "group": "OH", "length_ang": 1.717, "bond_order": 0.65, "charge": -0.87, "hydrogen_bonds_accepted": 1, "angle_from_the_leaving_atom": 88}, {"atoms": "Si5–O10", "group": "OH", "length_ang": 1.84, "bond_order": 0.49, "charge": -0.86, "hydrogen_bonds_accepted": 1, "angle_from_the_leaving_atom": 168}], "other_changing_bonds": [{"atoms": "O10–H31", "length_ang": 1.471, "bond_order": 0.23}, {"atoms": "O11–H31", "length_ang": 1.053, "bond_order": 0.61}, {"atoms": "O11–H34", "length_ang": 1.216, "bond_order": 0.42}, {"atoms": "O13–H34", "length_ang": 1.207, "bond_order": 0.42}], "other_imaginary_modes_counted_as_real_per_cm": ["4i"]}, {"point": "intermediate 1", "what": "an adduct", "molecules": "Si₂C₄H₁₅O₄⁻ + H₃O⁺ + 2 H₂O", "free_energy_at_25_C_kJ_per_mol": {"ωB97M-V": 119.3, "PBE0-D3(BJ)": 115.3, "r²SCAN-D4": 105.1, "LC-ωPBE-D3(BJ)": 121.0, "ωB97M-V in C-PCM": 125.5}, "energy_without_thermal_terms_by_ωB97M-V_kJ_per_mol": 50.6, "centre": "Si5", "centre's_charge": 1.73, "centre's_neighbours": [{"atoms": "Si5–O8", "group": "O(Si), which leaves", "length_ang": 1.77, "bond_order": 0.55, "charge": -1.04, "hydrogen_bonds_accepted": 0}, {"atoms": "Si5–C2", "group": "C(C)(C)(C)", "length_ang": 1.929, "bond_order": 0.71, "charge": -0.34, "angle_from_the_leaving_atom": 97}, {"atoms": "Si5–O6", "group": "OH", "length_ang": 1.738, "bond_order": 0.62, "charge": -0.85, "hydrogen_bonds_accepted": 1, "angle_from_the_leaving_atom": 87}, {"atoms": "Si5–O7", "group": "OH", "length_ang": 1.72, "bond_order": 0.65, "charge": -0.87, "hydrogen_bonds_accepted": 1, "angle_from_the_leaving_atom": 87}, {"atoms": "Si5–O10", "group": "OH", "length_ang": 1.81, "bond_order": 0.53, "charge": -0.89, "hydrogen_bonds_accepted": 1, "angle_from_the_leaving_atom": 168}], "imaginary_modes_counted_as_real_per_cm": ["5i"]}, {"point": "saddle 2", "what": "Between the two ends of its descents, Si5–O8 breaks and H30 moves from O11 to O8.", "unstable_mode_per_cm": "184i", "that_mode_mostly_changes": ["O8–H30", "O11–H30"], "free_energy_at_25_C_kJ_per_mol": {"ωB97M-V": 112.5, "PBE0-D3(BJ)": 112.5, "r²SCAN-D4": 103.2, "LC-ωPBE-D3(BJ)": 113.7, "ωB97M-V in C-PCM": 123.4}, "energy_without_thermal_terms_by_ωB97M-V_kJ_per_mol": 53.2, "note": "By ωB97M-V, with the thermal terms, it lies under a neighbouring minimum, and so is no barrier from that side.", "centre": "Si5", "centre's_charge": 1.75, "centre's_neighbours": [{"atoms": "Si5–O8", "group": "O(Si), which leaves", "length_ang": 1.885, "bond_order": 0.42, "charge": -0.94, "hydrogen_bonds_accepted": 1}, {"atoms": "Si5–C2", "group": "C(C)(C)(C)", "length_ang": 1.925, "bond_order": 0.7, "charge": -0.35, "angle_from_the_leaving_atom": 94}, {"atoms": "Si5–O6", "group": "OH", "length_ang": 1.698, "bond_order": 0.69, "charge": -0.89, "hydrogen_bonds_accepted": 0, "angle_from_the_leaving_atom": 84}, {"atoms": "Si5–O7", "group": "OH", "length_ang": 1.772, "bond_order": 0.59, "charge": -0.96, "hydrogen_bonds_accepted": 0, "angle_from_the_leaving_atom": 167}, {"atoms": "Si5–O12", "group": "OH", "length_ang": 1.714, "bond_order": 0.66, "charge": -0.87, "hydrogen_bonds_accepted": 1, "angle_from_the_leaving_atom": 84}], "other_changing_bonds": [{"atoms": "O8–H30", "length_ang": 1.324, "bond_order": 0.31}, {"atoms": "O11–H30", "length_ang": 1.117, "bond_order": 0.52}]}, {"point": "the products' complex", "molecules": "SiC₄H₁₂O₃ + SiH₄O + 3 H₂O", "free_energy_at_25_C_kJ_per_mol": {"ωB97M-V": 26.7, "PBE0-D3(BJ)": 21.6, "r²SCAN-D4": 20.2, "LC-ωPBE-D3(BJ)": 28.4, "ωB97M-V in C-PCM": 28.9}, "energy_without_thermal_terms_by_ωB97M-V_kJ_per_mol": -23.2, "centre": "Si5", "centre's_charge": 1.82, "centre's_neighbours": [{"atoms": "Si5–O8", "group": "OH(Si), which leaves", "length_ang": 3.772, "bond_order": 0, "charge": -0.9, "hydrogen_bonds_accepted": 1}, {"atoms": "Si5–C2", "group": "C(C)(C)(C)", "length_ang": 1.878, "bond_order": 0.72, "charge": -0.38}, {"atoms": "Si5–O6", "group": "OH", "length_ang": 1.635, "bond_order": 0.79, "charge": -0.93, "hydrogen_bonds_accepted": 0}, {"atoms": "Si5–O7", "group": "OH", "length_ang": 1.654, "bond_order": 0.72, "charge": -0.89, "hydrogen_bonds_accepted": 1}, {"atoms": "Si5–O13", "group": "OH", "length_ang": 1.66, "bond_order": 0.73, "charge": -0.88, "hydrogen_bonds_accepted": 1}]}], "barrier": {"at_25_C_kJ_per_mol": {"ωB97M-V": 119.3, "PBE0-D3(BJ)": 115.3, "r²SCAN-D4": 105.1, "LC-ωPBE-D3(BJ)": 121.0, "ωB97M-V in C-PCM": 125.5}, "range_over_the_methods_kJ_per_mol": 20.4, "that_range_as_percent_of_ωB97M-V's_barrier": 17, "by_ωB97M-V_it_runs": "from the separate reactants to intermediate 1", "its_parts_by_ωB97M-V_kJ_per_mol": {"energy_in_a_vacuum": 35.3, "the_continuum": 15.3, "zero_point_energy": 16.7, "thermal_enthalpy": -7.2, "minus_T_times_entropy": 59.2}, "the_same_rise_by_the_structures'_B3LYP-D4_kJ_per_mol": 127.2}, "rates": [{"celsius": 25, "barrier_by_ωB97M-V_kJ_per_mol": 119.3, "log10_of_the_rate_per_second_in_pure_water": {"ωB97M-V": -8.1, "PBE0-D3(BJ)": -7.4, "r²SCAN-D4": -5.6, "LC-ωPBE-D3(BJ)": -8.4, "ωB97M-V in C-PCM": -9.2}}, {"celsius": 80, "barrier_by_ωB97M-V_kJ_per_mol": 130.3, "log10_of_the_rate_per_second_in_pure_water": {"ωB97M-V": -6.4, "PBE0-D3(BJ)": -5.8, "r²SCAN-D4": -4.3, "LC-ωPBE-D3(BJ)": -6.6, "ωB97M-V in C-PCM": -7.3}}, {"celsius": 160, "barrier_by_ωB97M-V_kJ_per_mol": 146.4, "log10_of_the_rate_per_second_in_pure_water": {"ωB97M-V": -4.7, "PBE0-D3(BJ)": -4.2, "r²SCAN-D4": -3.0, "LC-ωPBE-D3(BJ)": -4.9, "ωB97M-V in C-PCM": -5.4}}], "net_reaction": {"about": "That bond's reaction with the neutral reagent, between separate molecules in the continuum with no explicit water, each at 1 mol/L but for water, which is pure. Against eight measured equilibria, ωB97M-V's net reactions are 28 kJ/mol (109%) too favourable for the four in which HF replaces a borate's OH, and 6 (47%) off on average for the rest.", "smiles": "CC(C)(C)[Si](O)(O)O[SiH3] + O >> CC(C)(C)[Si](O)(O)O + O[SiH3]", "free_energy_at_25_C_kJ_per_mol": {"ωB97M-V": 6.2, "PBE0-D3(BJ)": 6.8, "r²SCAN-D4": 5.0, "LC-ωPBE-D3(BJ)": 8.9, "CCSD(T)": 7.7, "ωB97M-V in C-PCM": 6.8}, "energy_without_thermal_terms_by_ωB97M-V_kJ_per_mol": 21.6}, "other_saddles_or_held_points": {"about": "These are the structures' own B3LYP-D4 energies, with no thermal terms, above the reactants' complex. None is on the paths above.", "list": [{"between": ["the reactants' complex", "an adduct"], "is_a_saddle": true, "energy_kJ_per_mol": 80.1, "changing_bonds_ang": ["Si–O 2.26"]}, {"between": ["the products' complex", "a side reaction's product"], "is_a_saddle": true, "energy_kJ_per_mol": 124.0, "changing_bonds_ang": ["O–H 1.52", "O–H 1.54", "O–H 1.03", "O–H 1.19", "O–H 1.23", "O–H 1.03"]}, {"between": ["the reactants' complex", "the products' complex"], "is_a_saddle": true, "energy_kJ_per_mol": 124.8, "changing_bonds_ang": ["Si–O 1.82", "O–H 1.53", "O–H 1.53", "O–H 1.03", "O–H 1.22", "O–H 1.03", "O–H 1.19"]}]}, "starts_in_the_search": 9364, "series": ["Si(OH)₂R–OSiH₃, in which what changes is the group R on the centre", "Si(C(CH₃)₃)(OH)₂–OSiH₃ with each etchant"], "structures_ang": {"the separate cluster": ["C -1.239 -0.983 0.776", "C 0.163 -0.342 0.846", "C 0.080 0.992 1.616", "C 1.131 -1.299 1.576", "Si 0.799 -0.011 -0.883", "O 2.287 0.704 -0.912", "O 0.829 -1.455 -1.679", "O -0.128 1.066 -1.688", "Si -1.577 1.550 -2.287", "H -1.968 -0.327 0.274", "H -1.616 -1.169 1.797", "H -1.225 -1.946 0.243", "H 1.065 1.478 1.702", "H -0.608 1.703 1.130", "H -0.294 0.812 2.639", "H 2.148 -0.879 1.646", "H 0.775 -1.478 2.606", "H 1.200 -2.275 1.072", "H 3.021 0.239 -0.483", "H 1.187 -1.486 -2.579", "H -2.329 0.385 -2.813", "H -1.330 2.518 -3.381", "H -2.370 2.203 -1.218"], "the reactants' complex": ["C 0.644 2.483 1.190", "C 0.178 1.854 -0.140", "C -1.021 2.651 -0.694", "C 1.335 1.893 -1.160", "Si -0.353 0.084 0.170", "O 0.941 -0.769 0.739", "O -0.981 -0.661 -1.162", "O -1.575 0.017 1.255", "Si -2.082 -0.276 2.788", "O 0.788 -1.286 -3.088", "O -1.858 -3.188 -0.345", "O 0.200 -3.247 1.475", "O 2.782 -1.510 -1.216", "H -0.158 2.482 1.946", "H 1.511 1.952 1.613", "H 0.942 3.533 1.024", "H -0.728 3.703 -0.859", "H -1.372 2.247 -1.657", "H -1.873 2.649 0.006", "H 1.632 2.940 -1.348", "H 2.223 1.355 -0.794", "H 1.046 1.451 -2.127", "H 0.737 -1.686 1.077", "H -0.361 -0.853 -1.920", "H -2.798 0.919 3.294", "H -3.003 -1.438 2.786", "H -0.923 -0.568 3.667", "H 1.588 -1.359 -2.509", "H 0.969 -0.537 -3.676", "H -1.764 -3.831 -1.065", "H -1.621 -2.319 -0.744", "H -0.577 -3.344 0.869", "H -0.166 -3.300 2.371", "H 2.220 -1.204 -0.466", "H 3.475 -0.838 -1.299"], "saddle 1": ["C 1.900 0.210 2.234", "C 1.042 1.051 1.269", "C -0.023 1.803 2.096", "C 1.987 2.083 0.614", "Si 0.126 -0.012 -0.052", "O 1.054 -0.593 -1.384", "O -1.570 -0.253 0.072", "O 0.338 -1.588 0.716", "Si -0.487 -2.504 1.769", "O -0.312 1.428 -1.110", "O -1.562 0.992 -3.252", "O -2.464 -2.203 -1.644", "O -0.670 -1.246 -3.343", "H 1.296 -0.484 2.836", "H 2.659 -0.385 1.700", "H 2.433 0.876 2.937", "H -0.652 2.450 1.465", "H -0.688 1.106 2.632", "H 0.461 2.446 2.854", "H 2.722 1.604 -0.055", "H 1.449 2.850 0.038", "H 2.556 2.619 1.395", "H 1.485 -1.427 -1.144", "H -2.083 0.511 -0.229", "H 0.451 -3.462 2.416", "H -1.136 -1.713 2.851", "H -1.553 -3.309 1.107", "H -1.345 -1.755 -2.800", "H 0.458 1.951 -1.373", "H -1.221 1.571 -3.953", "H -1.063 1.250 -2.361", "H -2.195 -1.561 -0.938", "H -2.330 -3.080 -1.255", "H -1.145 -0.139 -3.412", "H 0.081 -1.085 -2.698"], "intermediate 1": ["C 1.863 0.202 2.270", "C 1.042 1.045 1.277", "C -0.002 1.853 2.078", "C 2.025 2.027 0.602", "Si 0.098 -0.005 -0.036", "O 1.011 -0.599 -1.391", "O -1.595 -0.279 0.110", "O 0.339 -1.589 0.718", "Si -0.467 -2.521 1.771", "O -0.356 1.408 -1.072", "O -1.658 1.087 -3.335", "O -2.387 -2.196 -1.680", "O -0.626 -1.223 -3.285", "H 1.232 -0.460 2.880", "H 2.611 -0.425 1.760", "H 2.406 0.868 2.965", "H -0.604 2.507 1.429", "H -0.695 1.192 2.624", "H 0.500 2.494 2.826", "H 2.755 1.504 -0.038", "H 1.517 2.787 -0.012", "H 2.597 2.575 1.372", "H 1.450 -1.430 -1.152", "H -2.118 0.476 -0.198", "H 0.487 -3.473 2.404", "H -1.117 -1.747 2.864", "H -1.528 -3.335 1.112", "H -1.330 -1.729 -2.738", "H 0.406 1.935 -1.348", "H -1.308 1.718 -3.982", "H -1.193 1.296 -2.461", "H -2.171 -1.576 -0.935", "H -2.228 -3.087 -1.332", "H -1.064 -0.299 -3.469", "H 0.108 -0.999 -2.599"], "saddle 2": ["C -0.831 -1.445 -1.003", "C -1.150 0.053 -0.818", "C -0.196 0.887 -1.697", "C -2.579 0.314 -1.341", "Si -1.015 0.476 1.055", "O -1.215 2.112 1.463", "O -2.663 0.050 1.546", "O 0.812 0.927 0.959", "Si 1.465 2.409 1.282", "O 2.542 -1.454 -2.171", "O 2.490 -0.744 0.375", "O -0.483 -0.737 2.143", "O 1.422 -2.593 1.840", "H 0.189 -1.693 -0.677", "H -1.527 -2.082 -0.433", "H -0.919 -1.729 -2.068", "H -0.368 1.969 -1.569", "H 0.860 0.691 -1.477", "H -0.367 0.651 -2.763", "H -2.619 0.134 -2.430", "H -3.325 -0.348 -0.876", "H -2.896 1.358 -1.173", "H -2.096 2.329 1.798", "H -3.365 0.502 1.061", "H 1.273 2.841 2.687", "H 1.002 3.476 0.364", "H 2.931 2.250 1.066", "H 2.486 -0.989 -0.599", "H 1.706 -1.210 -2.599", "H 1.703 0.017 0.597", "H 2.205 -1.558 0.906", "H -1.248 -1.203 2.513", "H 3.225 -0.983 -2.674", "H 1.863 -2.737 2.691", "H 0.690 -1.940 2.022"], "the products' complex": ["C 0.258 -1.968 -2.302", "C 0.504 -1.068 -1.073", "C 1.358 0.149 -1.493", "C 1.260 -1.869 0.008", "Si -1.136 -0.450 -0.400", "O -2.016 0.403 -1.484", "O -0.928 0.529 0.917", "O -0.266 3.080 0.606", "Si 1.168 3.654 1.203", "O -1.187 2.928 -1.982", "O -1.235 -2.977 2.453", "O -0.094 -0.595 3.185", "O -2.035 -1.779 0.022", "H -0.331 -2.862 -2.043", "H -0.275 -1.430 -3.103", "H 1.223 -2.311 -2.715", "H 2.325 -0.195 -1.899", "H 1.572 0.813 -0.641", "H 0.863 0.749 -2.274", "H 2.226 -2.220 -0.395", "H 0.694 -2.756 0.334", "H 1.474 -1.257 0.898", "H -1.726 1.326 -1.715", "H -0.507 2.125 0.777", "H 2.322 2.896 0.658", "H 1.200 3.564 2.685", "H 1.257 5.070 0.783", "H -0.788 3.109 -1.098", "H -0.437 2.905 -2.595", "H -0.454 -1.503 3.022", "H -2.030 -3.179 2.969", "H 0.869 -0.703 3.200", "H -0.568 0.139 1.765", "H -2.991 -1.663 0.138", "H -1.569 -2.653 1.587"]}, "run_times": ["search by a learned potential (OrbMol-v2) plus a model of solvation (35 atoms): 1,093 s on 32 vCPUs (AMD EPYC).", "convergence of saddles, with the descents to their ends, by B3LYP-D4 in C-PCM water, in PySCF, 5 runs (35 atoms): 934 to 2,268 s each on 16 vCPUs (AMD EPYC, Intel Xeon).", "relaxation of the lowest candidates by B3LYP-D4 in C-PCM water, in PySCF, 3 runs (35 atoms): 447 to 773 s each on 16 vCPUs (AMD EPYC, Intel Xeon).", "vibrations by B3LYP-D4 in C-PCM water, in PySCF, 5 runs (35 atoms): 846 to 1,251 s each on 32 vCPUs (AMD EPYC, Intel Xeon).", "def2-TZVPD single points in PySCF, in four functionals in SMD water, and in ωB97M-V also in C-PCM and a vacuum, 6 runs (35 atoms): 674 to 951 s each on 8 vCPUs (AMD EPYC, Intel Xeon).", "search by a learned potential (OrbMol-v2) plus a model of solvation, 3 runs (12 to 23 atoms): 35 to 444 s each on 16 vCPUs (AMD EPYC).", "relaxation of the lowest candidates by B3LYP-D4 in C-PCM water, in PySCF (23 atoms): 239 s on 8 vCPUs (AMD EPYC).", "vibrations by B3LYP-D4 in C-PCM water, in PySCF, 2 runs (20 to 23 atoms): 200 to 522 s each on 16 vCPUs (AMD EPYC).", "relaxation of the lowest candidates by B3LYP-D4 in C-PCM water, in PySCF, 4 runs (3 to 20 atoms): 17 to 173 s each on 4 vCPUs (AMD EPYC).", "vibrations by B3LYP-D4 in C-PCM water, in PySCF, 3 runs (3 to 12 atoms): 7 to 235 s each on 4 vCPUs (AMD EPYC, Intel Xeon).", "search by a learned potential (OrbMol-v2) plus a model of solvation, 2 runs (3 to 6 atoms): 10 to 18 s each on 4 vCPUs (AMD EPYC).", "def2-TZVPD single points in PySCF, in four functionals in SMD water, and in ωB97M-V also in C-PCM and a vacuum, 5 runs (3 to 23 atoms): 18 to 569 s each on 4 vCPUs (AMD EPYC, Intel Xeon)."]}